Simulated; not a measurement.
{"formula": "Cs2(H3PO4)(SeO4)", "space_group": "P2_1/c", "property": "band gap", "method": {"name": "HSE06, without phonons or spin–orbit coupling, but for the values that name the coupling", "program": "dft"}, "notes": ["HSE06's band edges were sought on its k-mesh, at points where the ground state's bands lie at or near their edges, and where its own levels pointed to a narrower gap. So a place that symmetry doesn't fix is usually taken from those bands, and is only rough.", "Coordinates of k are in the reciprocal axes of the conventional cell."], "structure": {"cell": {"a": 12.243, "b": 7.906, "c": 10.163, "beta": 90.7}, "sites": [["Cs", "4e", 0.0567, 0.1581, 0.3288], ["Cs", "4e", 0.4446, 0.6574, 0.6778], ["H", "4e", 0.1899, 0.0531, 0.0681], ["H", "4e", 0.2354, 0.5098, 0.2678], ["H", "4e", 0.298, 0.626, 0.928], ["P", "4e", 0.1751, 0.6675, 0.4346], ["Se", "4e", 0.3192, 0.1592, 0.5633], ["O", "4e", 0.0863, 0.7058, 0.9244], ["O", "4e", 0.1705, 0.5719, 0.5702], ["O", "4e", 0.1685, 0.5266, 0.3263], ["O", "4e", 0.1996, 0.2471, 0.0804], ["O", "4e", 0.2928, 0.7444, 0.4236], ["O", "4e", 0.3206, 0.061, 0.4193], ["O", "4e", 0.3336, 0.0159, 0.6815], ["O", "4e", 0.4191, 0.2043, 0.0721]], "relaxed_in": "r²SCAN", "starting_structure": "a calculated one from the Materials Project"}, "values": {"band_gap_eV": 6.5, "gap_type": "indirect, but nearly direct", "valence_top_at": "near k = (0.47, 0.25, 0.26)", "conduction_bottom_at": "Γ", "least_direct_gap_eV": 6.51, "least_direct_gap_at": "Γ", "band_gap_with_spin_orbit_eV": 6.5}, "ground_state": {"method": "r²SCAN", "program": "dft", "energy_above_hull_meV_per_atom": 0, "band_gap_eV": 5.24, "magnetic_order": "none"}, "notes_on_the_results": {"notes": ["Spin–orbit coupling doesn't change the gap in r²SCAN on this structure, and so is taken not to change HSE06's."], "on_the_method": {"known_error": "In our tests on 19 crystals other than halides to which it gave over 6 eV, HSE06 missed the measured gap, mostly an edge of absorption, by 0.65 eV on average, and was usually too narrow."}}, "run_times": {"this_property": ["HSE06 single point with band energies (60 atoms, 8 k-points, bands at 5 k-points): 63 s on 32 vCPUs (AMD EPYC).", "r²SCAN+SOC single point with band energies (60 atoms, 12 k-points, with a search for the band edges over many further k-points): 71 s on 16 vCPUs (AMD EPYC).", "Together these used 53 vCPU-minutes.", "Of these, the runs added for a study of the band edges with spin–orbit coupling (methods run: r²SCAN+SOC) used 19 vCPU-minutes.", "A calculation may also rest on runs that weren't added for it."]}}